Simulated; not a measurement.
{"formula": "GdPa2O6", "space_group": "Immm", "property": "electric field gradients and quadrupole couplings", "method": {"name": "r²SCAN", "program": "dft", "known_error": "In our tests on 74 crystals, none a known magnet or with a U, 83 quadrupole couplings lay typically 10% from the measured ones, but small ones can be far off, and in four salts with nearly degenerate d orbitals Fe's Mössbauer splittings were mostly 1.6 to 3 times too large."}, "notes": ["The gradients are for atoms at rest. Vzz is the tensor's principal value of largest size. A coupling is the size of eQVzz/h, for the isotope's tabulated quadrupole moment Q (Stone, IAEA, INDC(NDS)-0833, 2021). A site's number counts its element's sites in the structure's order.", "Spin–orbit coupling is left out, which can move the gradients at and beside Gd and Pa. In our tests it moved some heavy elements' by next to nothing, and Bi's in Bi₂Se₃ by over half.", "The gradient at Gd is less sure than the known error says: in our tests on three metals, Gd's was 0.4 to 1.6 times the measured one.", "The gradients are those of the magnetic state, whose order, uneven filling of the orbitals or slight distortion can give a site a gradient or an asymmetry that the structure's symmetry forbids. Where it makes a site's atoms differ, the largest is given. An NQR line leaves out the hyperfine field of that order, which would split it.", "The remaining notes are on the crystal's structure and ground state.", "Few compounds of Pa have been made, so a missing competing phase is likelier than usual.", "A partly filled 5f shell has several states in r²SCAN, and a calculation can end in one that is up to 0.1 eV per atom above the lowest, with another gap and another ranking of the magnetic orders.", "r²SCAN can give a metal moments that are too large, or that the real one lacks, and can choose the wrong order."], "caution": "Some of these results are doubtful; see the notes after them.", "values": {"sites": {"Gd": {"Vzz_1e21_V_per_m2": 1.18, "asymmetry": 0.41, "isotope": "155Gd", "quadrupole_coupling_size_MHz": 36.2, "highest_NQR_line_MHz": 18.6}, "Pa": {"Vzz_1e21_V_per_m2": null}, "O1": {"Vzz_1e21_V_per_m2": 0.67, "asymmetry": 0.34, "Vzz_axis": "along c", "isotope": "17O", "quadrupole_coupling_size_MHz": 0.413, "highest_NQR_line_MHz": 0.121}, "O2": {"Vzz_1e21_V_per_m2": -0.62, "asymmetry": 0.16, "Vzz_axis": "towards a neighbouring Gd", "isotope": "17O", "quadrupole_coupling_size_MHz": 0.384, "highest_NQR_line_MHz": 0.115}}}, "structure": {"cell": {"a": 3.865, "b": 5.439, "c": 11.429}, "sites": [["Gd", "2a", 0, 0, 0], ["Pa", "4i", 0, 0, 0.3349], ["O", "4h", 0, 0.2406, 0.5], ["O", "8l", 0, 0.2545, 0.171]], "relaxed_in": "r²SCAN", "starting_structure": "a guess, made by putting other elements into another crystal's structure, and relaxing or resizing it with learned potentials"}, "ground_state": {"method": "r²SCAN", "program": "dft", "energy_above_hull_meV_per_atom": 0, "magnetic_order": "ferrimagnetic", "kind_of_order_is_decided_in_this_method": false}, "notes_on_the_results": {"notes": ["In 10²¹ V/m², Vzz comes out as +4.96 (asymmetry 0.23) at Pa. That isn't given as a value, since the f shell may be partly filled, and this calculation can't be relied on for which of its orbitals are filled.", "By Löwdin's projections, O1's p orbital along the axis of Vzz holds 1.60 electrons, and the two across it 1.63 each on average; O2's p orbital along the axis of Vzz holds 1.63 electrons, and the two across it 1.60 each on average. These counts move charge from anions to cations, so they compare only between sites with like neighbours, and to about 0.03 electron. In our tests an imbalance of under 0.2 electron followed the gradient poorly.", "At Gd, a coarser mesh of k-points may change the gradient by up to a quarter, or by 0.04 × 10²¹ V/m² where it is small.", "The remaining notes are on the crystal's structure and ground state.", "The ground state's moments on protactinium are the spins alone, without the orbital moments that spin–orbit coupling brings. The real moments on protactinium, and their order, may be quite different, or they may vanish.", "The magnetic order is undecided, since the lowest states are too close to rank with confidence.", "r²SCAN puts the filled 5f levels of protactinium too high and the empty ones too low, which can close a gap, and then makes its magnetic order unreliable. Such salts are usually insulators, so the real crystal may well have a gap.", "Spin–orbit coupling takes the ground state's density of states at the Fermi level from 0.36 to 0.66 per eV per atom. So large a change may come from a sharp peak, and is then unreliable."]}, "run_times": {"this_property": ["r²SCAN single point with electric field gradients, 2 runs (9 atoms, spin-polarised): 53 s (1,536 k-points) and 99 s (3,087 k-points) on 16 vCPUs (AMD EPYC).", "r²SCAN single point (9 atoms, 960 k-points, spin-polarised): 83 s on 16 vCPUs (Intel Xeon).", "Together these used 63 vCPU-minutes."]}}